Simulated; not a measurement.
{"formula": "SrLa2Pt9", "space_group": "R-3m", "property": "Bader charges", "method": {"name": "r²SCAN, with Bader's analysis of the density", "program": "our DFT code", "known_error": "In our tests on over 100 crystals, our DFT code's and VASP's mean charges of an element differed by 0.01 e in the median, and by about 0.3 e at most, in perchlorates, where our DFT code's match a calculation with all the electrons."}, "notes": ["Sites are numbered by element in the order of the structure's list, and are given only where an element's atoms differ by 0.05 e or more.", "A Bader charge is not an oxidation state: in a salt it's usually smaller, and in an alloy it also counts how the atoms share the space.", "Our own script averages the atoms' charges, and gives any maximum of the density on a bond between two like atoms of a non-metal or metalloid to those atoms.", "Electrons between the atoms, as in an electride, count as an atom's unless the density has a maximum there.", "The values leave out spin–orbit coupling."], "values": {"mean_charges_e": {"Sr": 1.44, "La": 1.62, "Pt": -0.52}, "charges_of_unlike_sites_e": {"Pt1": -0.63, "Pt2": -0.38, "Pt3": -0.55}, "mean_basin_volumes_Å3": {"Sr": 17.1, "La": 19.5, "Pt": 19.6}}, "structure": {"cell": {"a": 5.49, "c": 26.702}, "sites": [["Sr", "3a", 0, 0, 0], ["La", "6c", 0, 0, 0.1384], ["Pt", "3b", 0, 0, 0.5], ["Pt", "6c", 0, 0, 0.3322], ["Pt", "18h", 0.165, 0.835, 0.2495]], "relaxed_in": "r²SCAN", "starting_structure": "a calculated one from the Alexandria database"}, "ground_state": {"method": "r²SCAN", "program": "our DFT code", "energy_above_hull_meV_per_atom": 30, "magnetic_order": "none"}, "run_times": {"this_property": ["Our DFT code, r²SCAN single point with Bader charges (12 atoms, 500 k-points): 32 s on 4 vCPUs (Intel Xeon)."]}}